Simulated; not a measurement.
{"formula": "C12H14CuN4O4", "space_group": "Fdd2", "property": "relaxed structure and formation energy", "method": {"name": "r²SCAN+rVV10", "program": "dft", "known_error": "On molecular and organic crystals with hydrogen in our tests, none with a Hubbard U, it put 14 formation energies 0.1 eV per atom below their measured enthalpies, and made volumes 5% too small, on average. Its competing phases and elements may have used any of our builds. Put on one zero, their energies agreed within 0.13 meV per atom in nine of ten, but about one magnetic run in fifty ended in another state."}, "notes": ["The hull is built from a list of measured and predicted phases of these elements, in the same method. Most of those were relaxed by a learned potential and then loosely by DFT, which in a few left the potential's cell as it was.", "In our tests the cohesive energies of 22 transition metals missed by 0.4 eV per atom on average, and a compound carries its elements' errors in proportion.", "The formation energy leaves out zero-point energy, which matters with so much hydrogen, and in our tests those of compounds rich in N–H bonds lay 0.06 to 0.19 eV per atom below their measured enthalpies.", "An organic compound can lie far above the hull and still keep, since its bonds change only over high barriers.", "The groups are judged by their atoms' distances, and leave out bonds to metals.", "A label such as C1 counts that element's sites, in the structure's order.", "The formation energy is relative to fcc Cu, graphite, O₂ molecules, N₂ molecules and H₂ molecules.", "Our list of phases has no other structure of this formula, so none was compared.", "r²SCAN binds monovalent Cu in oxides too weakly against divalent Cu and the metal, by about 0.1 eV for each Cu atom in our test against measurement. So it makes Cu₂O unstable against CuO and Cu, though the real one is stable.", "Without a U, the gap in r²SCAN+rVV10 of a compound with moments on an open d shell can be several times too narrow.", "r²SCAN+rVV10 can choose the wrong magnetic order, or give one to a crystal that really has none."], "caution": "Some of these results are doubtful; see the notes after them.", "values": {"formation_energy_eV_per_atom": -0.287, "energy_above_hull_meV_per_atom": 192, "cohesive_energy_eV_per_atom": 4.86, "band_gap_eV": 1.91, "gap_is_direct": false, "least_direct_gap_eV": 1.93, "density_g_per_cm3": 1.73, "volume_Å3_per_atom": 9.38, "magnetic_order": "antiferromagnetic", "kind_of_order_is_decided_in_this_method": true, "net_moment_μB_per_formula_unit": 0.0, "covalent_groups_of_non_metals_per_formula_unit": {"C6H7N2O2": 2}, "dimensions_of_bonding": 3, "is_polar": true, "nearest_neighbours_Å": {"N–H": 1.03, "C–H": 1.09, "C–O": 1.25, "C–N": 1.33, "C–C": 1.4, "Cu–O": 1.93}, "neighbours": {"Cu": "2 O at 1.93 Å and 2 N at 1.96 Å [CuO₂N₂ square]", "C1 and C6": "3 H at 1.09 Å and 1 C at 1.48 to 1.49 Å", "C2 and C4": "1 N at 1.33 to 1.34 Å and 2 C at 1.40 to 1.49 Å", "C3": "2 O at 1.25 and 1.28 Å (124° apart) and 1 C at 1.47 Å", "C5": "3 C (1 at 1.40, 1 at 1.41 and 1 at 1.47 Å)", "O1": "1 C at 1.25 Å", "O2": "1 C at 1.28 Å and 1 Cu at 1.93 Å (C–O–Cu 114°)", "N1": "1 H at 1.03 Å, 1 C at 1.34 Å and 1 N at 1.35 Å (C–N–N 112°)", "N2": "1 C at 1.33 Å, 1 N at 1.35 Å (C–N–N 107°) and 1 Cu at 1.96 Å", "H1": "1 N at 1.03 Å, facing 1 O at 1.70 Å (N–H···O 163°)", "H2, H3, H4, H5, H6 and H7": "1 C at 1.09 Å"}, "lowest_mixture_of_other_formulas": [{"formula": "NH4CH2O2N", "space_group": "Ibam", "share_of_atoms": 0.471, "formation_energy_eV_per_atom": -0.731, "structure_is_from": "the Materials Project"}, {"formula": "C", "share_of_atoms": 0.3}, {"formula": "NH3·H2O", "space_group": "Pbca", "share_of_atoms": 0.2, "formation_energy_eV_per_atom": -0.675}, {"formula": "Cu", "share_of_atoms": 0.029}], "energy_above_that_mixture_meV_per_atom": 192}, "structure": {"cell": {"a": 22.259, "b": 23.493, "c": 5.023}, "sites": [["Cu", "8a", 0, 0, 0.0058], ["C", "16b", 0.0512, 0.1943, 0.5001], ["C", "16b", 0.0618, 0.151, 0.2898], ["C", "16b", 0.088, 0.4291, 0.3259], ["C", "16b", 0.0929, 0.0941, 0.959], ["C", "16b", 0.1079, 0.1437, 0.1041], ["C", "16b", 0.1247, 0.3159, 0.9862], ["O", "16b", 0.0563, 0.427, 0.1218], ["O", "16b", 0.0768, 0.4617, 0.5246], ["N", "16b", 0.0228, 0.1086, 0.2487], ["N", "16b", 0.0415, 0.0731, 0.0531], ["H", "16b", -0.0131, 0.0973, 0.3667], ["H", "16b", 0.0177, 0.1789, 0.6414], ["H", "16b", 0.035, 0.2343, 0.4138], ["H", "16b", 0.0885, 0.2889, 0.0617], ["H", "16b", 0.0932, 0.2035, 0.6031], ["H", "16b", 0.0948, 0.039, 0.622], ["H", "16b", 0.1048, 0.3477, 0.8557]], "relaxed_in": "r²SCAN+rVV10", "before_relaxation": {"source": "a measured one from the Crystallography Open Database", "space_group": "Fdd2", "cell": {"a": 22.638, "b": 23.917, "c": 5.166}, "sites": [["Cu", "8a", 0, 0, 0], ["C", "16b", 0.0583, 0.1909, 0.4848], ["C", "16b", 0.0689, 0.1471, 0.284], ["C", "16b", 0.082, 0.4231, 0.3225], ["C", "16b", 0.0985, 0.0893, 0.9684], ["C", "16b", 0.114, 0.1383, 0.1051], ["C", "16b", 0.1196, 0.3111, 0.9981], ["O", "16b", 0.0515, 0.4193, 0.1266], ["O", "16b", 0.0717, 0.4568, 0.509], ["N", "16b", 0.0298, 0.1054, 0.2487], ["N", "16b", 0.0477, 0.0693, 0.0576], ["H", "16b", 0.0002, 0.094, 0.3183], ["H", "16b", 0.0322, 0.1759, 0.6193], ["H", "16b", 0.0397, 0.2236, 0.4042], ["H", "16b", 0.0883, 0.2871, 0.0672], ["H", "16b", 0.096, 0.2019, 0.5626], ["H", "16b", 0.1023, 0.0383, 0.6493], ["H", "16b", 0.1023, 0.3395, 0.8844]]}}, "measured": ["Measured at 150 K: a = 22.638 Å, b = 23.917 Å and c = 5.166 Å (Qi et al., CrystEngComm, 2013; COD 7211332). The relaxed volume is 6.1% smaller. In the measured cell, the relaxed fractional coordinates put every atom but H within 0.22 Å of its measured place, and every H within 0.40 Å. A measured place of H is often rough, above all where it was found with X-rays, which hardly see H and put it too near the atom that it is bonded to."], "notes_on_the_results": {"notes": ["DFT reaches this structure both by itself and after a learned potential has taken the relaxation's first steps. No distortion of lower symmetry was looked for, except any that an order of spins or orbitals brings, so the crystal may be unstable against one.", "Its volume ends 6% smaller than in the measured structure from which it began.", "The band gap is indirect, from a point near k = (0, 0.98, 0.46) to the zone-boundary point k = (1, 1, 0). The least direct gap lies at a point near k = (0, 0.98, 0.46). Here k is in the reciprocal axes of the conventional cell."]}, "run_times": {"relaxation_and_ground_state": ["The learned potential PET-MAD, first guess at the structure, which DFT may not use (70 atoms): 54 s on 4 vCPUs (AMD EPYC).", "r²SCAN+rVV10 single point, 11 runs: from 11 s (70 atoms, 12 k-points, light settings) to 67 s (70 atoms, 81 k-points, spin-polarised) on 16 vCPUs (AMD EPYC), summing to 5.4 min.", "r²SCAN+rVV10 relaxation, 3 runs (70 atoms, 12 k-points, spin-polarised): from 22 s (2 steps) to 72 s (11 steps) on 16 vCPUs (AMD EPYC), summing to 2.5 min.", "r²SCAN+rVV10 single point with band energies, 3 runs (70 atoms, 81 k-points, spin-polarised): from 1.7 min (bands at 34 k-points) to 2.7 min (bands at 80 k-points) on 16 vCPUs (AMD EPYC), summing to 7.0 min.", "Together these used 4.0 vCPU-hours."]}}